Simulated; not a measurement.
{"formula": "AgCuAl2Te4", "space_group": "I-4", "property": "second-order optical susceptibility", "method": {"name": "r²SCAN perturbation theory to third order, for the electrons at low frequency with the ions held, on the structure from r²SCAN+rVV10", "program": "The DFT code, with our own scripts for the figures over directions", "known_error": "In our tests on 17 crystals with gaps over 1.5 eV in r²SCAN, a main entry was typically 15% from the one measured with infrared light and at worst 3 times it, in NaNO₂, and small entries were far rougher."}, "notes": ["The response has local fields but no excitons, and keeps r²SCAN's own gap, which is about 1.6 eV on its k-mesh, though a mesh can miss the band edges.", "d is half of χ⁽²⁾, in Voigt's notation with x, y and z along a, b and c. Symmetry, and Kleinman's at low frequency, gives the entries that aren't listed, and all change sign in the inverted crystal.", "A powder's d is Kurtz and Perry's root mean square over orientations, which ignores phase matching. The largest d is a size, without its sign.", "Copper's filled 3d levels lie too high in r²SCAN, which often makes the gap far too narrow, so the electrons' response may be several times too large.", "The values leave out spin–orbit coupling.", "The remaining notes are on the crystal's structure and ground state.", "r²SCAN+rVV10 puts Cu's and Ag's filled d levels too high, so such a compound's gap is typically 0.6 to 1.1 eV too narrow, and can close.", "With spin–orbit coupling a gap in r²SCAN+rVV10 is usually too narrow, so it needn't be nearer the real one than the gap without."], "values": {"powder_d_pm_per_V": 36.9, "largest_d_with_pump_and_harmonic_polarised_alike_pm_per_V": 50.5, "light_polarised_for_that_d": "at θ = 55° from z and φ = −39° from x", "d_pm_per_V": {"d14": -42.9, "d31": 8.51}, "refractive_indices_for_light_polarised": {"across c": 2.863, "along c": 2.848}, "miller_ratio_pm_per_V": 0.1}, "structure": {"cell": {"a": 6.16, "c": 12.05}, "sites": [["Ag", "2a", 0, 0, 0], ["Cu", "2c", 0, 0.5, 0.25], ["Al", "2b", 0, 0, 0.5], ["Al", "2d", 0, 0.5, 0.75], ["Te", "8g", 0.2372, 0.2445, 0.3692]], "relaxed_in": "r²SCAN+rVV10", "starting_structure": "a calculated one from the Open Quantum Materials Database"}, "ground_state": {"method": "r²SCAN+rVV10", "program": "dft", "energy_above_hull_meV_per_atom": 7, "magnetic_order": "none"}, "notes_on_the_results": {"notes": ["Miller's ratio is the powder's d over the cube of the mean linear susceptibility. The run bounds its own numerical error at 0.01 pm/V in an entry of d."]}, "run_times": {"this_property": ["r²SCAN DFPT Raman tensors and χ⁽²⁾ with their ground state (8 atoms, 4×4×4 k-mesh, 7×7×7 k-mesh for the density and further k-points of its own for the field's response): 8.0 min on 16 vCPUs (AMD EPYC)."]}}